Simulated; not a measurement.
{"formula": "SrCu3Zr4O12", "space_group": "Im-3", "property": "effective masses", "method": {"name": "r²SCAN without spin–orbit coupling or phonons, as the bare bands' conductivity masses, averaged over each edge's carriers at 300 K", "program": "The DFT code and BoltzTraP2 26.3.1"}, "notes": ["The distance to the next band is the least at one k-point, among the states within 0.1 eV of the edge.", "The moments are held in their order, which a real crystal may have lost at 300 K. Another order, even of nearly the same energy, can halve or double a heavy mass.", "The remaining notes are on the crystal's structure and ground state.", "r²SCAN can choose the wrong magnetic order, or give one to a crystal that really has none."], "caution": "Some of these results are doubtful; see the notes after them.", "values": {"electron_mass_mₑ": 3.6, "electron_density_of_states_mass_mₑ": 10, "effective_density_of_conduction_states_at_300_K_per_cm3": 8.4e+20, "distance_to_the_next_conduction_band_of_its_spin_eV": 0.0, "hole_mass_mₑ": 3.4, "hole_density_of_states_mass_mₑ": 7.3, "effective_density_of_valence_states_at_300_K_per_cm3": 5e+20, "distance_to_the_next_valence_band_of_its_spin_eV": 0.0}, "structure": {"cell": {"a": 7.802}, "sites": [["Sr", "2a", 0, 0, 0], ["Cu", "6b", 0, 0.5, 0.5], ["Zr", "8c", 0.25, 0.25, 0.25], ["O", "24g", 0, 0.1686, 0.3098]], "relaxed_in": "r²SCAN", "starting_structure": "a calculated one from the Alexandria database"}, "ground_state": {"method": "r²SCAN", "program": "dft", "energy_above_hull_meV_per_atom": 69, "magnetic_order": "antiferromagnetic"}, "notes_on_the_results": {"notes": ["Three bands of one spin meet at the valence top, to within 5 meV.", "The gap of these bands, 1.55 eV, is well under HSE06's, 3.70, but HSE06 can overstate the gaps of such compounds, so either may be the nearer.", "The magnetic cell is twice as large as the crystal's primitive cell. That folds the bands, so the next band can be the same one, brought from another wavevector.", "The remaining notes are on the crystal's structure and ground state.", "Without a U, the gap in r²SCAN of a compound with moments on an open d shell can be several times too narrow."], "on_the_method": {"known_error": "We have no test on magnets or on bands as narrow as its electrons' and holes', whose masses depend strongly on the functional, and whose real carriers often hop as small polarons."}}, "run_times": {"this_property": ["r²SCAN single point with band energies, 8 runs (40 atoms, 108 k-points, spin-polarised): from 19 s (bands at 1 k-point) to 2.9 min (bands at 246 k-points) on 16 vCPUs (AMD EPYC), summing to 15 min.", "BoltzTraP2, band interpolation and Boltzmann transport (40 atoms, 12 bands, 306 irreducible k-points): 4 s on 4 vCPUs (AMD EPYC).", "Together these used 4.0 vCPU-hours."]}}